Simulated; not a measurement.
{"step": "(CH3)2NNH2* → N(CH3)2* + NH2*", "face": "ε-TaN(10-11)", "about": "Part of a network of reactions for the thermal atomic layer deposition of TaN on itself. The slab was cut from the crystal at rev-vdW-DF2's lattice (a = 5.210, c = 2.913 Å), and is 9.2 Å thick, with its lowest 58% of atoms held and N outermost. In rev-vdW-DF2 it had the lowest surface energy of 12 endings with the film's own formula, of 4 low-index faces that aren't polar, each in its smallest cell. In rev-vdW-DF2's tests of this slab with Cl, CO and an adatom, a finer k-mesh than the energies' moved an energy of adsorption by up to 0.02 eV (0.7%), a wider cell (where the site was the same) by 0.006 eV (0.3%), and more held layers by 0.03 eV (1.1%), where the percentages are of those energies' mean size. Vibrations are taken on a rigid slab, so by the reduced mass the stretch of a bond to one of its N, other than H's, can be a quarter or more too low. The film is taken to be this form of the crystal, though it may grow in another, or be amorphous.", "method": "Plane-wave PAW DFT in our DFT code. rev-vdW-DF2 made the structures and vibrations, from starts that learned potentials proposed, and r²SCAN+rVV10, optB88-vdW and RPBE are single points on those structures. optB88-vdW is close kin to rev-vdW-DF2, so their agreement shows little, and RPBE has no dispersion, so it binds large fragments too weakly. A star marks what is adsorbed. Each fragment is alone in its cell on a clean face, where a film that grows is crowded and rough. Energies are electronic, with no zero-point energy unless they say so. The slab is Ta48N48, with its lowest 56 atoms held, in a cell of 1.12 nm² by 25 Å, with a dipole correction. Its k-mesh is 2×2 shifted for structures and 3×3 shifted for energies, which are extrapolated from a Gaussian smearing of 0.2 eV. Each energy had a search for lower electronic states. rev-vdW-DF2's also tested for a magnet, and the other methods have spin only where it found one. Wavenumbers are with the slab held still, so by the reduced mass the stretch of a bond to one of its atoms is too low, by up to about half where that atom is much the lighter. Reactants and products are each at their lowest found, and apart, from runs that aren't among those timed here. Free molecules and solids were relaxed in rev-vdW-DF2 too, in cells and meshes of their own, and each method has one cutoff for them and the slab. Atoms count as bonded within 1.22 times the sum of their covalent radii plus 0.1 Å, and hollows of different stacking aren't told apart.", "search": "The learned potential PET-MAD began 18 scans and 40 guesses with the bonds half made, and refined the lowest, which it also tried at 24 other places. Another learned potential climbed from 32 copies of the lowest tops. DFT tried 4 of the lowest paths, and a lower one may exist. Moves between sites and conformers are taken to be faster than the step. One calculator jumped between all these structures, which is the likely cause of any warning on its trajectory's energy.", "known_errors": ["Against 15 barriers of small molecules on Ru, Rh, Ir and NiAl, derived from measurements (three are those of functionals that match molecular beams, one of them RPBE), the mean absolute error was 0.41 eV (46% of the mean size) in rev-vdW-DF2, 0.50 (55%) in r²SCAN+rVV10, 0.35 (39%) in optB88-vdW and 0.16 (18%) in RPBE. On average rev-vdW-DF2 put the 7 from the gas 0.56 eV (77%) too low, the 5 splittings on the surface 0.29 eV (31%) too low and the 3 recombinations 0.28 eV (22%) too high. In rev-vdW-DF2, 29 differences between them of over 0.2 eV (0.87 on average) were 58% off, and 86% had the right sign. So rev-vdW-DF2 missed our pass mark (0.2 eV and 25%, with differences under 50% off and 85% right in sign). RPBE met it. Trends between faces are barely tested. No measured case had a halogen, a precursor or a large ligand, or was on Mo or a silicide.", "A random 162 steps were searched again on PET-MAD alone, about three times as hard and from another seed. In rev-vdW-DF2 its top was over 0.1 eV lower (about 14% of a typical barrier) in 24, and that much higher in 11. Only 10 of the lower ones were converged saddles that lead to the products, and those were at most 0.5 eV lower.", "As a test of the program alone, VASP made r²SCAN+rVV10 single points on the same structures for 1099 steps of smaller fragments without spin. Its barriers differed from our DFT code's by a mean 0.004 eV (0.6% of their mean size), and by at most 0.03."], "outcome": "The top is a saddle that was converged on DFT's forces, with a negative curvature along its mode. DFT relaxations from its two sides gave the structures before and after it. Those could stop at 0.05 eV/Å, so either may be a shelf and no true minimum.", "top_above_the_reactants_eV": {"rev-vdW-DF2": 0.32, "r²SCAN+rVV10": 0.39, "optB88-vdW": 0.28, "RPBE": 0.32, "range": "0.11 eV, 34% of their mean size (0.11 eV without RPBE)"}, "top_above_the_free_molecule_eV": {"rev-vdW-DF2": -1.74, "r²SCAN+rVV10": -1.9, "optB88-vdW": -1.86, "RPBE": -0.58, "range": "1.32 eV, 87% of their mean size (0.16 eV without RPBE)", "signs": "agree"}, "reaction_energy_eV": {"rev-vdW-DF2": -3.23, "r²SCAN+rVV10": -3.41, "optB88-vdW": -3.35, "RPBE": -3.34, "range": "0.18 eV, 5% of their mean size (0.18 eV without RPBE)", "signs": "agree"}, "rates": {"about": "By transition-state theory, at kT/h over the highest in free energy of the top and the two sides, with no tunnelling, diffusion or count of equivalent paths. Where two fragments meet, a constant is per site, and is to be multiplied by both coverages. The adsorbate's atoms vibrate harmonically on a rigid slab, with imaginary modes and those under 50 cm⁻¹ raised to that, which understates the entropy of what is loosely bound.", "°C": [200, 300, 400], "forward": {"rev-vdW-DF2_zero_point_change_to_the_top_eV": -0.09, "rev-vdW-DF2_prefactor_over_the_top_at_300_°C_per_s": "1.4e+13", "log10_rate_constant_per_s": {"rev-vdW-DF2": [10.6, 11.2, 11.5], "r²SCAN+rVV10": [9.9, 10.5, 11.0], "optB88-vdW": [11.1, 11.5, 11.8], "RPBE": [10.6, 11.1, 11.5], "range": [1.2, 1.0, 0.8], "range_without_RPBE": [1.2, 1.0, 0.8]}}, "backward": {"rev-vdW-DF2_zero_point_change_to_the_top_eV": 0.0, "rev-vdW-DF2_prefactor_over_the_top_at_300_°C_per_s": "4.7e+12", "log10_rate_constant_per_s": {"rev-vdW-DF2": [-25.2, -18.6, -13.9], "r²SCAN+rVV10": [-27.9, -20.8, -15.8], "optB88-vdW": [-26.0, -19.2, -14.5], "RPBE": [-26.4, -19.6, -14.8], "range": [2.7, 2.2, 1.9], "range_without_RPBE": [2.7, 2.2, 1.9]}}, "from_the_gas": {"about": "Of an ideal gas that is trapped at every collision, and then either leaves or takes this step, on 15 sites a nm².", "collisions_per_site_and_s_at_10_Pa": [10000.0, 9500.0, 8700.0], "log10_chance_per_collision": {"rev-vdW-DF2": [0.0, 0.0, 0.0], "r²SCAN+rVV10": [0.0, 0.0, 0.0], "optB88-vdW": [0.0, 0.0, 0.0], "RPBE": [0.0, -0.2, -0.5], "range": [0.0, 0.2, 0.5], "range_without_RPBE": [0.0, 0.0, 0.0]}}}, "in_rev-vdW-DF2": {"apart": {"(CH3)2NNH2*": "N to 1 Ta (×2)", "N(CH3)2*": "N to 1 Ta", "NH2*": "N to 2 Ta"}, "along_the_path": {"before": {"eV_against_the_top_on_the_structures_mesh": -0.3, "parting_N5–N10_Å": 1.47, "bonded": "N to 1 Ta (×2)"}, "top": {"eV_against_the_top_on_the_structures_mesh": 0.0, "parting_N5–N10_Å": 1.76, "bonded": "N to 1 Ta (×2)"}, "after": {"eV_against_the_top_on_the_structures_mesh": -2.02, "parting_N5–N10_Å": 2.73, "bonded": "N to 1 Ta; N to 2 Ta"}}, "at_the_top": {"bonds_to_the_slab_Å": {"N5–Ta(s)": [2.26], "N10–Ta(s)": [2.31]}, "own_bonds_Å": {"C1–N5": 1.47, "N5–C6": 1.47, "N5–N10": 1.76}, "bader_charge_e": -0.17, "bader_charges_e": {"C1": 0.29, "N5": -0.82, "C6": 0.3, "N10": -0.86}, "work_function_eV": {"clean": 4.28, "with_it": 3.18}, "d_band_centre_of_the_bonded_atoms_when_clean_eV": 0.88, "largest_move_of_a_slab_atom_Å": 0.09, "wavenumbers_cm-1": "624i 74 87 124 185 208 242 255 291 331 423 497 509 868 953 993 1014 1073 1131 1151 1195 1376 1394 1410 1424 1433 1437 1445 2901 2905 2972 2983 3009 3035 3236 3366", "structure_Å": "C1 0.00 0.00 2.25; H2 -0.87 -0.01 1.59; H3 -0.26 -0.46 3.22; H4 0.31 1.04 2.42; N5 1.11 -0.72 1.62; C6 2.21 -0.95 2.57; H7 1.83 -1.41 3.50; H8 2.97 -1.58 2.10; H9 2.67 0.02 2.80; N10 0.47 -2.30 1.18; H11 1.30 -2.87 1.37; H12 -0.22 -2.47 1.94; Ta(s) 1.72 -0.25 -0.51; Ta(s) -0.54 -2.90 -0.81"}}, "notes": ["No barrier was sought between the gas and its adsorbed state."], "run_times": ["a search for a fragment's poses with the learned potential PET-MAD (108 atoms): 727 s on 16 vCPUs (AMD EPYC).", "a search for a step's saddles with the learned potential PET-MAD (108 atoms): 1,175 s on 16 vCPUs (AMD EPYC).", "rev-vdW-DF2 search for a saddle and its ends in our DFT code, with the learned potential PET-MAD choosing the steps, 2 runs (108 atoms): 1,056 to 2,430 s each on 16 vCPUs (AMD EPYC, Intel Xeon).", "rev-vdW-DF2 relaxation of a slab in our DFT code (96 atoms): 72 s on 16 vCPUs (AMD EPYC).", "rev-vdW-DF2 single point on a slab in our DFT code, with a search for lower electronic states, 3 runs (96 to 108 atoms): 51 to 1,028 s each on 16 vCPUs (Intel Xeon).", "r²SCAN+rVV10 single point on a slab in our DFT code, with a search for lower electronic states, 2 runs (96 to 108 atoms): 263 to 514 s each on 16 vCPUs (AMD EPYC, Intel Xeon).", "optB88-vdW single point on a slab in our DFT code, with a search for lower electronic states, 2 runs (96 to 108 atoms): 78 to 172 s each on 16 vCPUs (AMD EPYC).", "RPBE single point on a slab in our DFT code, with a search for lower electronic states, 2 runs (96 to 108 atoms): 153 to 295 s each on 16 vCPUs (Intel Xeon).", "searches for saddles and their ends with a learned potential, and not DFT (108 atoms): 7 s on one shared H100.", "rev-vdW-DF2 force constants of an adsorbate by finite differences in our DFT code, 2 runs (108 atoms): 1,167 to 4,692 s each on 16 vCPUs (AMD EPYC, Intel Xeon)."]}